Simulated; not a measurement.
{"formula": "Zr6AgAl", "space_group": "I4/mmm", "property": "electric field gradients and quadrupole couplings", "method": {"name": "r²SCAN", "program": "dft", "known_error": "In our tests on 74 crystals, 83 quadrupole couplings of various elements lay typically 10% from the measured ones, and within 25% four times in five, though small ones can be far off."}, "notes": ["The gradients are for atoms at rest. Vzz is the tensor's principal value of largest size. A coupling is the size of eQVzz/h, for the isotope's tabulated quadrupole moment Q (Stone, IAEA, INDC(NDS)-0833, 2021). A site's number counts its element's sites in the structure's order."], "caution": "Some of these results are doubtful; see the notes after them.", "values": {"sites": {"Zr1": {"Vzz_1e21_V_per_m2": -1.28, "asymmetry": 0.0, "isotope": "91Zr", "quadrupole_coupling_size_MHz": 5.44, "highest_NQR_line_MHz": 1.63}, "Zr2": {"Vzz_1e21_V_per_m2": -0.74, "asymmetry": 0.53, "isotope": "91Zr", "quadrupole_coupling_size_MHz": 3.13, "highest_NQR_line_MHz": 0.896}, "Ag": {"Vzz_1e21_V_per_m2": -0.47, "asymmetry": 0.0}, "Al": {"Vzz_1e21_V_per_m2": -1.41, "asymmetry": 0.0, "Vzz_axis": "along c", "isotope": "27Al", "quadrupole_coupling_size_MHz": 4.99, "highest_NQR_line_MHz": 1.5}}}, "structure": {"cell": {"a": 4.536, "c": 16.913}, "sites": [["Zr", "4e", 0, 0, 0.2488], ["Zr", "8g", 0, 0.5, 0.117], ["Ag", "2a", 0, 0, 0], ["Al", "2b", 0, 0, 0.5]], "relaxed_in": "r²SCAN", "starting_structure": "a calculated one from the Alexandria database"}, "ground_state": {"method": "r²SCAN", "program": "dft", "energy_above_hull_meV_per_atom": 89, "magnetic_order": "none"}, "notes_on_the_results": {"notes": ["By Löwdin's projections, Al's p orbital along the axis of Vzz holds 0.90 electrons, and the two across it 0.89 each on average. These counts move charge from anions to cations, so they compare only between sites with like neighbours, and to about 0.03 electron. In our tests an imbalance of under 0.2 electron followed the gradient poorly.", "At Zr1, Zr2 and Ag, a coarser mesh of k-points may change the gradient by up to a quarter, or by 0.04 × 10²¹ V/m² where it is small."]}, "run_times": {"this_property": ["r²SCAN single point with electric field gradients (8 atoms, 2,352 k-points): 13 s on 16 vCPUs (Intel Xeon).", "r²SCAN single point with electric field gradients (8 atoms, 1,125 k-points): 9 s on 4 vCPUs (AMD EPYC).", "r²SCAN single point (8 atoms, 512 k-points): 11 s on 4 vCPUs (AMD EPYC).", "Together these used 4.8 vCPU-minutes."]}}